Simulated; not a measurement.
{"title": "Later ligand exchange, on amorphous SiO₂ with 4.1 OH per nm²: first Ti(NEtMe)₄ binds at O–H and loses NEtMe as HNEtMe; and in this step the grafted group loses NEtMe as HNEtMe to another O–H", "sort": "later ligand exchange", "process": "Steps of this sort occur in a precursor's half-cycle of atomic layer deposition. These molecules and this surface are one of many combinations that were calculated for comparison, and need not be a working process.", "equation": "O–H* + O–Ti(NEtMe)₃* → (O)₂Ti(NEtMe)₂* + HNEtMe", "notation": "A star marks what is bound to the surface. The atoms before a grafted atom count the surface's hydrogens that its ligands have taken, and it may be bonded to more. NEtMe is ethylmethylamido.", "surface": "amorphous SiO₂ with 4.1 OH per nm², carrying the product of O–H* + Ti(NEtMe)₄ → O–Ti(NEtMe)₃* + HNEtMe. Its Ti atom is bonded to one O of the face's own", "molecules": ["Ti(NEtMe)₄, tetrakis(ethylmethylamido)titanium", "HNEtMe, ethylmethylamine"], "series": [{"series": "on several surfaces: first Ti(NEtMe)₄ binds at X–H and loses NEtMe as HNEtMe; and in this step the grafted group loses NEtMe as HNEtMe to another X–H", "what_changes": "the surface", "here": "amorphous SiO₂ with 4.1 OH per nm²"}, {"series": "on amorphous SiO₂ with 4.1 OH per nm²: first M(NEtMe)₄ binds at O–H and loses NEtMe as HNEtMe; and in this step the grafted group loses NEtMe as HNEtMe to another O–H", "what_changes": "the central atom M", "here": "Ti"}, {"series": "on amorphous SiO₂ with 4.1 OH per nm²: first TiL₄ binds at O–H and loses L as HL; and in this step the grafted group loses L as HL to another O–H", "what_changes": "the ligand L", "here": "NEtMe"}], "method": {"slab": "The slab was cut from a glass that the learned potential PET-MAD-S 1.6 quenched from the melt, and that r²SCAN+rVV10 relaxed to zero stress. Its lower part is held, and the cut bonds there are capped with H or OH. That potential chose which silanols to condense, and annealed the top, and r²SCAN+rVV10 then chose among several forms. This is one patch of 1.5 nm² of one glass, whose sites differ from each other and from other patches'. It has strained small rings, and hollows about 5 Å deep. The first exchange was kept to silanols with another Si's within 3.2 Å, so that a second is in reach. For this record DFT relaxed all but the 34 held atoms of the slab's 137 (TiSi₂₉C₉H₃₅N₃O₆₀), in a periodic cell of 12.05 by 12.04 Å at 91° (1.45 nm²) that is 27.5 Å high. Any DFT that went into making the slab beforehand, as for its lattice constants, was done in our DFT code, another plane-wave PAW code.", "dft": "Plane-wave PAW DFT in VASP 6.6.1, with a cutoff of 500 eV, the Γ point alone, Gaussian smearing of 0.01 eV and a dipole correction. Each gas is one molecule in a box, at the same cutoff. The PAW datasets are VASP's C_GW_new, H_GW, N_GW_new, O_GW_new, Si and Ti_sv_GW, whose projectors are applied in real space on slabs. Structures were converged on r²SCAN+rVV10's own forces, to 0.03 eV/Å unless a doubt says otherwise, by our optimiser, in which a learned potential only chooses the next point. Each energy is then a single point from a fresh start, with its total moment held at a whole number. Where a closed shell on a slab had orbitals that polarise easily, or a narrow gap, a start with opposed moments was tried too, and a triplet if that won, if the gap was narrow or, in r²SCAN+rVV10, if one atom had filled and empty levels close together. A molecule with a small gap was tried at other total moments. Other methods began from r²SCAN+rVV10's moments, and on a slab kept an open shell's total. The lowest state is given, and that search can miss a lower one. The values in HSE06-D3(BJ), rev-vdW-DF2 and RPBE are such single points on r²SCAN+rVV10's structures, and not those methods' own minima or saddles. RPBE has no dispersion term, so can put a state that dispersion binds, as it does a large adsorbed molecule, far too high. Short launches in RPBE start each run, seed its spins, and print the charges of r²SCAN+rVV10's orbitals, which they then hold still. Their energies and forces, of which VASP can warn, aren't used.", "search": "Paths were searched with the potential PET-MAD (PET-MAD-S 1.6, learned from r²SCAN without spin), with D3(BJ) added. From 12 choices of reacting atoms it relaxed 305 poses with the bonds half made, tried to climb from 34 of them to saddles, and drove the bonds from 20 other starts, and found 45 paths, repeats included. The choices were of these sorts: at an OH bonded to one Si, with that group's own hydrogen; at an OH bonded to one Si, with the proton of a neighbour, an OH bonded to one Si. A second learned potential made 192 further searches for saddles. 8 of the lowest paths were then tried in DFT. The record gives one that runs downhill from the gas if there is one, and otherwise the lowest, preferring those without side reactions. Each saddle has a negative curvature in DFT, and was followed down on both sides. A lower path, or another reaction altogether, may exist.", "clusters": "A value “on a cluster” is the slab's in HSE06-D3(BJ), plus the named method's less HSE06-D3(BJ)'s on C4H19N3O2SiTi, which is cut from each structure around the reacting atoms, with H on its 7 cut bonds. A gas is its own cluster. Those runs are PySCF's, all-electron and scalar-relativistic (X2C), with density fitting and no counterpoise correction. The functionals are in x2c-TZVPPall with added diffuse functions, and the VV10 and rVV10 terms are evaluated on densities that were converged without them. Whatever the cluster leaves out, such as most of a molecule's binding by dispersion, stays the hybrid's. As a test of the cut, the change from r²SCAN+rVV10 to HSE06-D3(BJ) in the barrier differs by 0.03 eV between cluster and slab, or 15% of that value. In six other cases, ωB97M-V's values on a cluster lay a mean 0.07 eV (6%) from its values on the whole slab in our DFT code, mostly binding more, and 0.19 eV (25%) for one adsorption.", "zero_point_terms": "They are harmonic, from the vibrations of 19 atoms at and around the reacting bonds, with all the others held. Each is for r²SCAN+rVV10's own states, and needn't suit a method whose value is between others. DFT's are from central differences of 0.03 Å, which soften the turning of an X–H, so that a free H₂'s or HF's reads up to about 200i cm⁻¹. "}, "known_errors": ["This sort of step missed our check against measurements. Against 4 measured apparent activation energies, of silanes with silica's OH and of water with Al–CH₃, with zero-point terms added, r²SCAN+rVV10 was off by 0.27 eV on average (31% of their mean size), and too low in 2. On the same structures the error was 0.26 eV (30%) in HSE06-D3(BJ), 0.28 eV (33%) in rev-vdW-DF2, 0.48 eV (56%) in RPBE. Of 5 differences over 0.3 eV between those cases, r²SCAN+rVV10 had the right sign in 3, and was off by 0.45 eV (55%) on average. One reference was measured in supercritical CO₂, and one is our slope through two measured rates. No barrier of a metal precursor, or on a nitride, was checked. As a rough test of energies, one molecule's ligand exchanges in r²SCAN+rVV10 released this share of a whole cycle's measured heat, which includes the film's condensation: 72% for Al₂O₃. These checks, and any counts of repeated searches, are from calculations in our DFT code, another code. On our DFT code's structures for 81 cases, VASP's barriers and energies differed from that code's by a mean 0.016 eV in r²SCAN+rVV10 (1.4% of their mean size), by 0.009 eV or less in HSE06-D3(BJ) and RPBE (under 1%), and by 0.031 eV in rev-vdW-DF2 (3%). In the 38 quickest of 64 cases that were repeated whole, r²SCAN+rVV10's values differed by a median 0.013 eV (1%). But three of those searches ended with another path or site, and had values up to fourfold, or 1.5 eV, apart.", "In 97 random steps of this kind, searched with one potential, a second search with twice the tries found a path more than 0.1 eV lower, or one with no barrier, in 16, where barriers averaged 0.9 eV. Three slower ones hadn't ended, and neither search can find a mechanism that wasn't among its routes.", "In our DFT code, a finer k-mesh moved barriers and reaction energies by under 0.01 eV on average (under 1%), and by 0.17 eV at most.", "Energies are electronic ones, extrapolated to no smearing, with no zero-point, thermal or entropy terms and no spin–orbit coupling. They hold for this slab and coverage, and the slab's size wasn't varied for this case."], "doubts": ["Some of these results are doubtful; see the notes after them."], "reacting_bonds": {"site_and_mechanism": "at an OH bonded to one Si, with that group's own hydrogen", "bonds_to_form": ["H95–N128", "Ti101–O94"], "bonds_to_break": ["O94–H95"], "bonds_free_to_break_or_stay": ["Ti101–N128"]}, "outcome": "One saddle was found on the path. The path's largest rise is from the path's end to the products apart.", "values": [{"quantity": "barrier", "definition": "The energy of the saddle less that of the surface before the step. The path itself starts 0.04 eV above the latter, and no barrier between those two was calculated.", "eV": {"r²SCAN+rVV10": 0.23, "HSE06-D3(BJ)": 0.32, "rev-vdW-DF2": 0.29, "RPBE": 0.6, "ωB97M-V on a cluster": 0.35}, "agreement": "The slab's 3 methods with dispersion span 0.09 eV, or 39% of r²SCAN+rVV10's value.", "zero_point_term_to_add_eV": {"r²SCAN+rVV10": -0.11}}, {"quantity": "reverse barrier", "definition": "The energy of the saddle less that of the path's end.", "eV": {"r²SCAN+rVV10": 0.93, "HSE06-D3(BJ)": 0.92, "rev-vdW-DF2": 0.87, "RPBE": 0.99, "ωB97M-V on a cluster": 1.05}, "agreement": "The slab's 3 methods with dispersion span 0.06 eV, or 6% of r²SCAN+rVV10's value.", "zero_point_term_to_add_eV": {"r²SCAN+rVV10": -0.18}}, {"quantity": "largest rise", "definition": "Each method's own largest rise from one state to a later one, between the reactants and the products, among the states that it calculated. In r²SCAN+rVV10 it's from the path's end to the products apart.", "eV": {"r²SCAN+rVV10": 0.99, "HSE06-D3(BJ)": 0.91, "rev-vdW-DF2": 0.93, "RPBE": 0.6, "ωB97M-V on a cluster": 0.95}, "agreement": "The slab's 3 methods with dispersion span 0.08 eV, or 8% of r²SCAN+rVV10's value.", "zero_point_term_to_add_eV": {"r²SCAN+rVV10": -0.1}}, {"quantity": "reaction energy", "definition": "The energy of the products apart less that of the surface before the step. It's negative where the step releases energy. The surface after was relaxed from this path's end, and may not be in its lowest form.", "eV": {"r²SCAN+rVV10": 0.29, "HSE06-D3(BJ)": 0.32, "rev-vdW-DF2": 0.35, "RPBE": -0.64, "ωB97M-V on a cluster": 0.25}, "agreement": "The slab's 3 methods with dispersion agree on the sign, and span 0.06 eV, or 21% of r²SCAN+rVV10's value. RPBE, without dispersion, has the opposite sign to r²SCAN+rVV10.", "zero_point_term_to_add_eV": {"r²SCAN+rVV10": -0.02}}, {"quantity": "reaction energy to the lowest product found", "definition": "The same equation's energy, to the lowest product of a separate search over sites and conformers, which a learned potential proposed and DFT relaxed. No path to that product was calculated. This case's series take this value. Its route or site, before it relaxed: at an OH bonded to one Si, with the proton of a neighbour, an OH bonded to one Si. In it O94 is bonded to Si72 and Ti101; H95 is bonded to O96; O96 is bonded to H95 and Si72; Ti101 is bonded to O94, N128, O97 and N116.", "eV": {"r²SCAN+rVV10": 0.04, "HSE06-D3(BJ)": 0.04, "rev-vdW-DF2": 0.1, "RPBE": -0.8}, "agreement": "The slab's 3 methods with dispersion agree on the sign, and span 0.06 eV. RPBE, without dispersion, has the opposite sign to r²SCAN+rVV10."}, {"quantity": "reaction energy before anything leaves", "definition": "The energy of the path's end less that of the surface before the step.", "eV": {"r²SCAN+rVV10": -0.7, "HSE06-D3(BJ)": -0.6, "rev-vdW-DF2": -0.57, "RPBE": -0.39, "ωB97M-V on a cluster": -0.7}, "agreement": "The slab's 3 methods with dispersion agree on the sign, and span 0.13 eV, or 19% of r²SCAN+rVV10's value. RPBE, without dispersion, has the same sign as r²SCAN+rVV10.", "zero_point_term_to_add_eV": {"r²SCAN+rVV10": 0.08}}, {"quantity": "desorption energy of what leaves", "definition": "The energy of the products apart less that of the path's end. It includes the surface's relaxation afterwards, and no barrier to it was searched for.", "eV": {"r²SCAN+rVV10": 0.99, "HSE06-D3(BJ)": 0.91, "rev-vdW-DF2": 0.93, "RPBE": -0.25, "ωB97M-V on a cluster": 0.95}, "agreement": "The slab's 3 methods with dispersion agree on the sign, and span 0.08 eV, or 8% of r²SCAN+rVV10's value. RPBE, without dispersion, has the opposite sign to r²SCAN+rVV10.", "zero_point_term_to_add_eV": {"r²SCAN+rVV10": -0.1}}], "rate_constants": {"about": "log₁₀ of rates in s⁻¹ over one saddle at one site, by harmonic transition-state theory. Each takes its method's energies, and r²SCAN+rVV10's quantum vibrations of the atoms that the zero-point terms cover, with those under 50 cm⁻¹ raised to that. The spread is that of the methods with dispersion. It isn't the whole error, since tunnelling, other paths, anharmonic motion and the other atoms' entropy are left out. None is given where a barrier is too low for the theory, or from a molecule that the method binds by under 3kT. They haven't been checked against measurements, and aren't rates of growth or etching.", "tables": [{"of": "From the surface before the step over the saddle. Another stretch of the step rises by more than this barrier, so the whole step can be slower.", "rates": [{"celsius": 100, "log10_per_second": {"r²SCAN+rVV10": 11.4, "HSE06-D3(BJ)": 10.3, "rev-vdW-DF2": 10.6, "RPBE": 6.5, "ωB97M-V on a cluster": 9.8}, "spread_in_decades": 1.6}, {"celsius": 200, "log10_per_second": {"r²SCAN+rVV10": 11.8, "HSE06-D3(BJ)": 10.9, "rev-vdW-DF2": 11.2, "RPBE": 7.9, "ωB97M-V on a cluster": 10.6}, "spread_in_decades": 1.2}, {"celsius": 300, "log10_per_second": {"r²SCAN+rVV10": 12.1, "HSE06-D3(BJ)": 11.3, "rev-vdW-DF2": 11.6, "RPBE": 8.9, "ωB97M-V on a cluster": 11.0}, "spread_in_decades": 1.1}, {"celsius": 400, "log10_per_second": {"r²SCAN+rVV10": null, "HSE06-D3(BJ)": 11.6, "rev-vdW-DF2": 11.8, "RPBE": 9.5, "ωB97M-V on a cluster": 11.4}}]}, {"of": "Backwards from the path's end over the saddle. The molecule can desorb instead, so this doesn't rank gases by how readily they react.", "rates": [{"celsius": 100, "log10_per_second": {"r²SCAN+rVV10": 3.0, "HSE06-D3(BJ)": 3.2, "rev-vdW-DF2": 3.9, "RPBE": null, "ωB97M-V on a cluster": 1.5}, "spread_in_decades": 2.4}, {"celsius": 200, "log10_per_second": {"r²SCAN+rVV10": 5.2, "HSE06-D3(BJ)": 5.4, "rev-vdW-DF2": 5.9, "RPBE": null, "ωB97M-V on a cluster": 4.0}, "spread_in_decades": 1.9}, {"celsius": 300, "log10_per_second": {"r²SCAN+rVV10": 6.7, "HSE06-D3(BJ)": 6.8, "rev-vdW-DF2": 7.3, "RPBE": null, "ωB97M-V on a cluster": 5.7}, "spread_in_decades": 1.6}, {"celsius": 400, "log10_per_second": {"r²SCAN+rVV10": 7.7, "HSE06-D3(BJ)": 7.8, "rev-vdW-DF2": 8.2, "RPBE": null, "ωB97M-V on a cluster": 6.9}, "spread_in_decades": 1.3}]}]}, "notes": ["HSE06-D3(BJ)'s exact exchange is on VASP's coarser grid (PRECFOCK = Fast). "], "states": {"about": "All of these are r²SCAN+rVV10's, unless a key names another method. An atom's number is its place in the cell, and a bonded neighbour is any atom within about 1.3 times the sum of the covalent radii, which at a saddle can be a mere contact. Energies count from the surface before the step, with any arriving gas far away. An imaginary wavenumber is from DFT's curvature along a direction that the optimiser's model gave, so its size is roughly a lower limit. A slab's gap and edges are those of the whole thin slab at its k-points, surface states and underside included, so they aren't the material's own. Where a molecule has no bound empty level, its LUMO is a state of its box. The dipole is the whole cell's, and is positive where its positive end is on top. Bader's charges are from VASP's smooth valence density, in basins that critic2 found, and in tests lay up to 0.23 e from those of our DFT code (about 6% of Si's, and 10% of H's). ", "in_order": [{"state": "the surface before the step", "is": "a minimum", "energy_eV": 0.0, "lengths_Å": {"H95–N128": 4.53, "Ti101–O94": 4.51, "O94–H95": 0.97, "Ti101–N128": 1.87}, "bonded_neighbours_Å": {"O94": "H95 0.97, Si72 1.62", "H95": "O94 0.97", "Ti101": "N128 1.87, N104 1.88, N116 1.88, O97 1.96", "N128": "C129 1.45, C127 1.46, Ti101 1.87"}, "bader_charges_e": {"O94": -1.49, "H95": 0.69, "Ti101": 2.04, "N128": -1.25}, "gap_eV": {"r²SCAN+rVV10": 3.71, "HSE06-D3(BJ)": 4.64}, "band_edges_from_the_vacuum_eV": {"r²SCAN+rVV10": {"highest_filled": -5.26, "lowest_empty": -1.56}, "HSE06-D3(BJ)": {"highest_filled": -5.88, "lowest_empty": -1.24}}, "dipole_e_Å": -0.12}, {"state": "the path's start", "is": "a minimum", "energy_eV": 0.04, "lengths_Å": {"H95–N128": 1.76, "Ti101–O94": 3.47, "O94–H95": 0.99, "Ti101–N128": 1.92}}, {"state": "the saddle", "is": "a saddle", "energy_eV": 0.23, "lengths_Å": {"H95–N128": 1.37, "Ti101–O94": 2.55, "O94–H95": 1.13, "Ti101–N128": 2.0}, "angles_deg": {"O94–H95–N128": 157, "Ti101–N128–H95": 79, "H95–O94–Ti101": 59, "N128–Ti101–O94": 64}, "imaginary_wavenumber_per_cm": 532, "bonded_neighbours_Å": {"O94": "H95 1.13, Si72 1.59", "H95": "O94 1.13", "Ti101": "N104 1.88, N116 1.88, N128 2.00, O97 1.93", "N128": "C129 1.46, C127 1.47, Ti101 2.00"}, "bader_charges_e": {"O94": -1.51, "H95": 0.6, "Ti101": 2.09, "N128": -1.27}, "gap_eV": {"r²SCAN+rVV10": 3.01, "HSE06-D3(BJ)": 4.16}, "dipole_e_Å": 0.09}, {"state": "the path's end", "is": "a minimum", "energy_eV": -0.7, "lengths_Å": {"H95–N128": 1.02, "Ti101–O94": 1.89, "O94–H95": 2.23, "Ti101–N128": 2.35}, "bonded_neighbours_Å": {"O94": "Si72 1.60, Ti101 1.89", "H95": "N128 1.02", "Ti101": "N104 1.89, N116 1.89, N128 2.35, O94 1.89, O97 1.97", "N128": "H95 1.02, C129 1.48, C127 1.48, Ti101 2.35"}, "bader_charges_e": {"O94": -1.46, "H95": 0.44, "Ti101": 2.15, "N128": -1.17}, "gap_eV": {"r²SCAN+rVV10": 3.17, "HSE06-D3(BJ)": 4.26}, "dipole_e_Å": 0.38}, {"state": "the surface after the step", "is": "a minimum", "lengths_Å": {"Ti101–O94": 1.84}, "bonded_neighbours_Å": {"O94": "Si72 1.61, Ti101 1.84", "Ti101": "O94 1.84, O97 1.90, N104 1.86, N116 1.88, C105 2.67"}, "bader_charges_e": {"O94": -1.42, "Ti101": 2.13}, "gap_eV": {"r²SCAN+rVV10": 3.34, "HSE06-D3(BJ)": 4.5}, "band_edges_from_the_vacuum_eV": {"r²SCAN+rVV10": {"highest_filled": -5.45, "lowest_empty": -2.12}, "HSE06-D3(BJ)": {"highest_filled": -6.11, "lowest_empty": -1.61}}, "dipole_e_Å": 0.18}, {"state": "the leaving gas", "is": "a molecule of C₃H₉N", "lengths_Å": {"H95–N128": 1.02}, "bonded_neighbours_Å": {"H95": "N128 1.02", "N128": "H95 1.02, C129 1.45, C127 1.46"}, "bader_charges_e": {"H95": 0.38, "N128": -1.13}, "homo_lumo_gap_eV": {"r²SCAN+rVV10": 5.14, "HSE06-D3(BJ)": 5.59}}]}, "structures": {"about": "Positions in Å of the reacting groups and the atoms that hold them, with the vacuum along +z. The slab is periodic in its plane, so two bonded atoms may be printed a cell apart. The minima and saddles are r²SCAN+rVV10's.", "the path's start": "Si72 8.45 5.96 14.63; O94 7.27 6.49 15.58; H95 6.42 5.98 15.66; O97 7.13 2.96 16.06; Ti101 5.66 3.77 17.00; N104 4.23 2.58 17.27; N116 6.16 4.45 18.68; C126 2.92 6.39 17.07; C127 4.33 6.50 16.50; N128 4.88 5.22 16.03; C129 4.37 4.82 14.72; H130 2.55 7.38 17.36; H131 2.21 5.98 16.34; H132 2.91 5.74 17.95; H133 5.00 6.89 17.27; H134 4.34 7.22 15.66; H135 4.78 3.85 14.42; H136 3.28 4.74 14.71; H137 4.66 5.54 13.94", "the saddle": "Si72 8.52 5.75 14.59; O94 7.33 5.90 15.64; H95 6.22 5.82 15.48; O97 7.29 2.95 16.05; Ti101 5.95 4.10 16.81; N104 4.56 2.91 17.23; N116 6.41 4.85 18.47; C126 3.01 6.53 16.97; C127 4.33 6.71 16.23; N128 4.92 5.45 15.75; C129 4.31 4.92 14.53; H130 2.62 7.50 17.28; H131 2.25 6.05 16.35; H132 3.15 5.91 17.86; H133 5.06 7.18 16.88; H134 4.18 7.37 15.37; H135 4.82 4.00 14.22; H136 3.25 4.68 14.67; H137 4.39 5.64 13.70", "the path's end": "Si72 8.57 5.65 14.51; O94 7.33 5.66 15.51; H95 6.33 7.07 16.92; O97 7.48 2.97 16.05; Ti101 6.45 4.51 16.73; N104 4.75 3.69 16.70; N116 7.26 4.68 18.42; C126 3.55 6.25 18.60; C127 4.83 7.00 18.27; N128 5.43 6.61 16.98; C129 4.64 7.11 15.84; H130 3.20 6.54 19.59; H131 2.75 6.46 17.89; H132 3.73 5.17 18.60; H133 5.58 6.82 19.04; H134 4.62 8.08 18.26; H135 5.14 6.84 14.91; H136 3.64 6.68 15.85; H137 4.55 8.21 15.88"}, "notes_on_the_results": {"doubts": ["The step draws O97 and O94, which are to hold Ti101, from 4.4 to 2.9 Å apart. Its energies include any strain of that, and may be far lower at a closer pair."]}, "run_times": ["search for the lowest product with the learned potential PET-MAD and D3(BJ), 2 runs (137 to 150 atoms): 892 to 1,007 s each on 16 vCPUs (AMD EPYC).", "first guesses at the step's saddles with the learned potential PET-MAD and D3(BJ), 2 runs (137 to 150 atoms): 649 to 1,411 s each on 16 vCPUs (AMD EPYC).", "relaxations with a learned potential, and not DFT, 2 runs (124 to 137 atoms): 34 to 105 s each on one shared H100.", "checks of the proposed structures with the learned potential PET-MAD and D3(BJ), 3 runs (137 to 150 atoms): 108 to 291 s each on 8 vCPUs (AMD EPYC, Intel Xeon).", "search for the step's paths with the learned potential PET-MAD and D3(BJ) (137 atoms): 7,647 s on 16 vCPUs (AMD EPYC).", "searches for saddles and their ends with a learned potential, and not DFT, 3 runs (137 atoms): 21 to 286 s each on one shared H100.", "single points of a molecule or a capped cluster in HSE06-D3(BJ), ωB97M-V, r²SCAN+rVV10, in a triple-zeta basis, in PySCF, 3 runs (30 atoms): 222 to 258 s each on 16 vCPUs (AMD EPYC, Intel Xeon).", "single points of a molecule or a capped cluster in HSE06-D3(BJ), ωB97M-V, r²SCAN+rVV10, in a triple-zeta basis, in PySCF, 2 runs (13 to 17 atoms): 53 to 148 s each on 8 vCPUs (Intel Xeon)."]}